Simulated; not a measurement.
{"fragment": "CHCF", "formula": "C2HF", "face": "Ir(100)", "about": "Part of a network of reactions for the thermal atomic layer deposition of Ir on itself. The slab was cut from the crystal at rev-vdW-DF2's lattice (a = 3.859 Å), and is 7.7 Å thick, with its lowest 60% of atoms held. In rev-vdW-DF2 its surface energy is 22% above that of the lowest face that was tried, (111). In rev-vdW-DF2's tests of this slab with Cl, CO and an adatom, a finer k-mesh than the energies' moved an energy of adsorption by up to 0.009 eV (0.5%), a wider cell (where the site was the same) by 0.02 eV (0.9%), and more held layers by 0.06 eV (3.3%), where the percentages are of those energies' mean size. This face is as it was cut. A real clean Ir(100) takes on a denser, nearly hexagonal top layer, which many adsorbates undo, and which wasn't calculated.", "method": "Plane-wave PAW DFT. rev-vdW-DF2 made the structures and vibrations, from starts that learned potentials proposed, and r²SCAN+rVV10, optB88-vdW and RPBE are single points on those structures. optB88-vdW is close kin to rev-vdW-DF2, so their agreement shows little, and RPBE has no dispersion, so it binds large fragments too weakly. A star marks what is adsorbed. Each fragment is alone in its cell on a clean face, where a film that grows is crowded and rough. Energies are electronic, with no zero-point energy unless they say so. The slab is Ir80, with its lowest 48 atoms held, in a cell of 1.19 nm² by 22.5 Å, with a dipole correction. Its k-mesh is 2×2 shifted for structures and 3×3 shifted for energies, which are extrapolated from a Gaussian smearing of 0.2 eV. Each energy had a search for lower electronic states. rev-vdW-DF2's also tested for a magnet, and the other methods have spin only where it found one. Free molecules and solids were relaxed in rev-vdW-DF2 too, in cells and meshes of their own, and each method has one cutoff for them and the slab. Atoms count as bonded within 1.22 times the sum of their covalent radii plus 0.1 Å, and hollows of different stacking aren't told apart. Wavenumbers are with the slab held still, so by the reduced mass the stretch of a bond to one of its atoms is too low, by up to about half where that atom is much the lighter.", "search": "The learned potential PET-MAD relaxed 112 starts, which were made by docking it at random sites. It then tried 64 changes to the lowest. Another learned potential relaxed 144 more starts. DFT relaxed 2 of the proposed structures.", "known_errors": ["Against 9 binding energies of H, O and small molecules on Ru, Rh and Ir, derived from measurements, the mean absolute error was 0.33 eV (29% of the mean size) in rev-vdW-DF2, 0.49 (43%) in r²SCAN+rVV10, 0.33 (29%) in optB88-vdW and 0.29 (25%) in RPBE. In rev-vdW-DF2, all of them were too strong. RPBE's error is mostly that of NH₃ and two alkanes, which it binds too weakly or not at all. In rev-vdW-DF2, 7 differences between them of over 0.2 eV (0.61 on average) were 25% off, and 100% had the right sign. So rev-vdW-DF2 missed our pass mark (0.2 eV and 25%, with differences under 50% off and 85% right in sign). Trends between faces are barely tested. No measured case had a halogen, a precursor or a large ligand, or was on Mo or a compound.", "A random 75 early fragments were searched again, about three times as hard and from another seed. In rev-vdW-DF2 that found a state over 0.1 eV lower (3% of a mean formation energy) in 6 of them, by at most 0.8 eV. The larger ones among them had had about 50 to 65 starts on PET-MAD, where later ones have 112."], "adsorption_energy_eV": {"reaction": "CHCF(g) → CHCF*", "rev-vdW-DF2": -4.43, "r²SCAN+rVV10": -4.82, "optB88-vdW": -4.3, "RPBE": -3.64, "range": "1.18 eV, 27% of their mean size (0.52 eV without RPBE)", "signs": "agree"}, "formation_energy_eV": {"reaction": "2 CH4(g) + HF(g) → CHCF* + 4 H2(g)", "rev-vdW-DF2": 1.49, "r²SCAN+rVV10": 1.6, "optB88-vdW": 1.55, "RPBE": 2.4, "range": "0.91 eV, 52% of their mean size (0.11 eV without RPBE)", "signs": "agree"}, "desorption": {"about": "Whole, by detailed balance with an ideal gas, assuming that every collision sticks with no barrier, on 15 sites a nm². It may react sooner. The adsorbate's atoms vibrate harmonically on a rigid slab, with imaginary modes and those under 50 cm⁻¹ raised to that, which understates the entropy of what is loosely bound.", "°C": [200, 300, 400], "rev-vdW-DF2_zero_point_change_on_adsorbing_eV": 0.06, "free_energy_of_adsorption_at_10_Pa_eV": {"rev-vdW-DF2": [-3.12, -2.85, -2.58], "r²SCAN+rVV10": [-3.5, -3.23, -2.96], "optB88-vdW": [-2.98, -2.71, -2.44], "RPBE": [-2.32, -2.05, -1.78]}, "log10_rate_constant_per_s": {"rev-vdW-DF2": [-29.1, -21.0, -15.3], "r²SCAN+rVV10": [-33.2, -24.4, -18.2], "optB88-vdW": [-27.7, -19.8, -14.3], "RPBE": [-20.7, -14.0, -9.3], "range": [12.5, 10.4, 8.9], "range_without_RPBE": [5.5, 4.6, 3.9]}}, "in_rev-vdW-DF2": {"bonded": "C to 2 Ir (×2)", "bonds_to_the_slab_Å": {"C1–Ir(s)": [2.1, 2.1], "C3–Ir(s)": [2.11, 2.11]}, "own_bonds_Å": {"C1–H2": 1.1, "C1–C3": 1.45, "C3–F4": 1.36}, "bader_charge_e": -0.41, "bader_charges_e": {"C1": -0.23, "H2": 0.09, "C3": 0.36, "F4": -0.62}, "work_function_eV": {"clean": 5.81, "with_it": 5.75}, "d_band_centre_of_the_bonded_atoms_when_clean_eV": -2.02, "largest_move_of_a_slab_atom_Å": 0.06, "wavenumbers_cm-1": "135 173 292 345 394 432 659 778 972 1073 1174 3004", "poses_and_their_eV_above_it_on_the_structures_mesh": [["C to 2 Ir (×2)", 0.0], ["C to 2 Ir (×2)", 0.21]], "structure_Å": "C1 0.00 0.00 1.54; H2 0.00 -0.52 2.51; C3 0.00 1.45 1.52; F4 0.00 2.07 2.73; Ir(s) -1.35 -0.62 0.06; Ir(s) 1.35 -0.62 0.06; Ir(s) -1.35 2.12 0.05; Ir(s) 1.35 2.12 0.05"}, "run_times": ["a search for a fragment's poses with the learned potential PET-MAD (84 atoms): 410 s on 16 vCPUs (AMD EPYC).", "relaxations with a learned potential, and not DFT (84 atoms): 7 s on one shared H100.", "rev-vdW-DF2 relaxation of a slab, 3 runs (80 to 84 atoms): 58 to 155 s each on 16 vCPUs (Intel Xeon).", "rev-vdW-DF2 single point on a slab, with a search for lower electronic states, 3 runs (80 to 84 atoms): 42 to 414 s each on 16 vCPUs (AMD EPYC).", "r²SCAN+rVV10 single point on a slab, with a search for lower electronic states, 2 runs (80 to 84 atoms): 184 to 242 s each on 16 vCPUs (AMD EPYC).", "optB88-vdW single point on a slab, with a search for lower electronic states, 2 runs (80 to 84 atoms): 56 to 99 s each on 16 vCPUs (AMD EPYC, Intel Xeon).", "RPBE single point on a slab, with a search for lower electronic states, 2 runs (80 to 84 atoms): 48 to 84 s each on 16 vCPUs (AMD EPYC, Intel Xeon).", "rev-vdW-DF2 force constants of an adsorbate by finite differences in the DFT code (84 atoms): 483 s on 16 vCPUs (AMD EPYC)."]}